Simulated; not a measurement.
{"formula": "ScZr2Ru3", "space_group": "P-3m1", "property": "Bader charges", "method": {"name": "r²SCAN, with Bader's analysis of the density", "program": "our DFT code", "known_error": "In our tests on over 100 crystals, our DFT code's and VASP's mean charges of an element differed by 0.01 e in the median, and by about 0.3 e at most, in perchlorates, where our DFT code's match a calculation with all the electrons."}, "notes": ["Sites are numbered by element in the order of the structure's list, and are given only where an element's atoms differ by 0.05 e or more.", "A Bader charge is not an oxidation state: in a salt it's usually smaller, and in an alloy it also counts how the atoms share the space.", "Our own script averages the atoms' charges, and gives any maximum of the density on a bond between two like atoms of a non-metal or metalloid to those atoms.", "Electrons between the atoms, as in an electride, count as an atom's unless the density has a maximum there."], "values": {"mean_charges_e": {"Sc": 1.53, "Zr": 1.54, "Ru": -1.54}, "charges_of_unlike_sites_e": {"Ru1": -1.55, "Ru2": -1.5, "Ru3": -1.56}, "mean_basin_volumes_Å3": {"Sc": 9.9, "Zr": 13.0, "Ru": 21.9}}, "structure": {"cell": {"a": 4.58, "c": 11.212}, "sites": [["Sc", "2d", "1/3", "2/3", 0.1648], ["Zr", "1a", 0, 0, 0], ["Zr", "1b", 0, 0, 0.5], ["Zr", "2d", "1/3", "2/3", 0.6714], ["Ru", "2c", 0, 0, 0.2516], ["Ru", "2d", "1/3", "2/3", 0.4183], ["Ru", "2d", "1/3", "2/3", 0.9169]], "relaxed_in": "r²SCAN", "starting_structure": "a calculated one from the Alexandria database"}, "ground_state": {"method": "r²SCAN", "program": "our DFT code", "energy_above_hull_meV_per_atom": 0, "magnetic_order": "none"}, "run_times": {"this_property": ["Our DFT code, r²SCAN single point with Bader charges (12 atoms, 605 k-points): 48 s on 4 vCPUs (AMD EPYC)."]}}